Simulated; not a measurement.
{"formula": "MoN2", "space_group": "P-6m2", "property": "electronic permittivity and Born charges", "method": {"name": "HSE06 perturbation theory, with the ions held, on the structure from r²SCAN", "program": "dft", "known_error": "In our tests of HSE06 on 19 crystals without moments, the electronic permittivity was typically 2% from the measured one, and at worst 35% too low."}, "notes": ["The indices and the reflectance, at normal incidence, hold well below the gap and above the vibrations, and the polarisability is by Clausius and Mossotti's relation. A single permittivity is a mean over directions, and the single index and the reflectance follow from the mean electronic permittivity. The principal indices are listed lowest first, and the birefringence is their spread.", "Tensors have x along a and y in the plane of a and b, and a Born tensor is that of the atom at its site's listed position, with a row for each direction of the field.", "The structure's stability wasn't tested in HSE06."], "caution": "Some of these results are doubtful; see the notes after them.", "values": {"electronic_permittivity": 14.0, "refractive_index": 3.74, "principal_refractive_indices": [3.415, 3.886, 3.886], "birefringence": 0.471, "reflectance_below_the_gap": 0.334, "electronic_polarisability_Å3_per_formula_unit": 5.49, "electronic_permittivity_tensor": [[15.1, 0, 0], [0, 15.1, 0], [0, 0, 11.7]], "born_charges_e": [{"site": "Mo", "mean": -0.07, "tensor": [[0.09, 0, 0], [0, 0.09, 0], [0, 0, -0.39]]}, {"site": "N", "mean": 0.04, "tensor": [[-0.04, 0, 0], [0, -0.04, 0], [0, 0, 0.19]]}]}, "structure": {"cell": {"a": 2.906, "c": 3.876}, "sites": [["Mo", "1a", 0, 0, 0], ["N", "2h", "1/3", "2/3", 0.3205]], "relaxed_in": "r²SCAN", "starting_structure": "a calculated one from the Open Quantum Materials Database"}, "ground_state": {"method": "r²SCAN", "program": "dft", "energy_above_hull_meV_per_atom": 41, "magnetic_order": "none"}, "notes_on_the_results": {"notes": ["Where the gap without exact exchange is narrow or closed, as it is here, HSE06's electronic permittivity can be far off.", "The remaining notes are on the crystal's structure and ground state.", "Another structure of this formula, one built by analogy in space group P6_3/mmc, lies 10 meV per atom below the crystal.", "At its size, the gap in r²SCAN is typically 20 to 40% too narrow, by our tests, and can be under half the real one."]}, "run_times": {"this_property": ["HSE06 single point (3 atoms, 384 k-points): 6 s on 16 vCPUs (AMD EPYC).", "HSE06 DFPT permittivity and Born charges with their ground state (3 atoms, 384 k-points, 1,152-point non-uniform k-mesh for the field's response in a reduced basis, 48-point k-mesh for the exact exchange in that response): 99 s on 16 vCPUs (AMD EPYC).", "Together these used 28 vCPU-minutes."]}}